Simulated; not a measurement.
{"formula": "Na2Mn3PuS6", "space_group": "C2/m", "property": "band gap", "method": {"name": "HSE06, without phonons or spin–orbit coupling", "program": "dft", "known_error": "We have no test on such magnets, and in our tests on four magnetic dioxides of actinides HSE06 missed the measured gap by 0.3 eV on average."}, "notes": ["Whether the gap is direct is judged in the zone of the magnetic cell, which is twice as large as the crystal's primitive cell and folds its bands.", "HSE06 can hold up moments and open a false gap in a compound that is really a metal, as many with one d electron or a mixed valence are.", "HSE06 with spin–orbit coupling isn't set up here for magnets.", "Spin–orbit coupling, which is left out, splits a partly filled f shell, and may change this gap markedly.", "The remaining notes are on the crystal's structure and ground state.", "A partly filled 5f shell has several states in r²SCAN, and a calculation can end in one that is up to 0.1 eV per atom above the lowest, with another gap and another ranking of the magnetic orders.", "r²SCAN puts the filled 5f levels of plutonium too high and the empty ones too low, so the real gap may be much wider than r²SCAN's.", "The ground state's two gaps alone don't show whether spin–orbit coupling has inverted the bands.", "r²SCAN can choose the wrong magnetic order, or give one to a crystal that really has none."], "caution": "The crystal's structure or ground state is in some doubt; see the notes after the results.", "structure": {"cell": {"a": 6.55, "b": 11.4, "c": 6.61, "beta": 109.27}, "sites": [["Na", "4g", 0, 0.168, 0], ["Mn", "2c", 0, 0, 0.5], ["Mn", "4h", 0, 0.3357, 0.5], ["Pu", "2b", 0, 0.5, 0], ["S", "4i", 0.2646, 0, 0.2679], ["S", "8j", 0.2483, 0.1618, 0.7226]], "relaxed_in": "r²SCAN", "starting_structure": "a calculated one from the Alexandria database"}, "values": {"band_gap_eV": 1.12, "gap_type": "indirect", "least_direct_gap_eV": 1.17, "band_gap_with_spin_orbit_eV": null}, "ground_state": {"method": "r²SCAN", "program": "dft", "energy_above_hull_meV_per_atom": 29, "band_gap_eV": 0.22, "band_gap_with_spin_orbit_eV": 0.34, "magnetic_order": "antiferromagnetic"}, "notes_on_the_results": {"notes": ["The remaining notes are on the crystal's structure and ground state.", "The ground state's moments on plutonium are the spins alone, without the orbital moments that spin–orbit coupling brings. The real moments on plutonium, and their order, may be quite different, or they may vanish."]}, "run_times": {"this_property": ["HSE06 single point with band energies, 2 runs (24 atoms, 18 k-points, bands at 9 k-points, spin-polarised): 53 to 71 min each on 16 vCPUs (Intel Xeon).", "PBEsol+U single point, 2 runs (24 atoms, 8 k-points, spin-polarised): 61 s to 6.9 min each on 4 vCPUs (Intel Xeon).", "PBEsol+U search for the lowest filling of the orbitals (24 atoms, 8 k-points, spin-polarised, light settings): 11 min on 4 vCPUs (Intel Xeon).", "Together these used 34 vCPU-hours."]}}